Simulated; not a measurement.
{"formula": "Cu3SbF12", "space_group": "Im-3m", "property": "Mössbauer parameters", "of": {"nucleus": "121Sb"}, "method": {"name": "r²SCAN", "program": "dft", "known_error": "In our tests its isomer shifts missed 16 measured ones by 0.5 mm/s on average, and its quadrupole couplings missed 83 measured ones of various elements, three of them Sb's, by 10% in the median."}, "notes": ["The parameters are for atoms at rest. Velocities are for the γ ray of 37.13 keV.", "The hyperfine field rests on the calculated magnetic order, leaves out its orbital and dipolar parts, and isn't given as a value. At Sb in Pd₂MnSb it was 15% too large (Phys. Rev. C 13, OSTI 7362589).", "The isomer shift is against InSb, from the density at the nucleus by a straight line that is fitted to the measured shifts of 16 sites. In our tests that line put InSb itself at +0.47 mm/s, and not at zero. How well it ranks similar crystals hasn't been tested.", "The values leave out spin–orbit coupling.", "The remaining notes are on the crystal's structure and ground state.", "Without a U, r²SCAN can turn an insulating oxide or halide with moments into a metal.", "r²SCAN can give a metal moments that are too large, or that the real one lacks, and can choose the wrong order."], "structure": {"cell": {"a": 7.748}, "sites": [["Cu", "6b", 0, 0.5, 0.5], ["Sb", "2a", 0, 0, 0], ["F", "12d", 0.25, 0, 0.5], ["F", "12e", 0.242, 0, 0]], "relaxed_in": "r²SCAN", "starting_structure": "a calculated one from the Materials Project"}, "values": {"sites": {"Sb": {"isomer_shift_mm_per_s": 9.47, "quadrupole_coupling_mm_per_s": 0, "contact_hyperfine_field_T": null}}}, "ground_state": {"method": "r²SCAN", "program": "dft", "energy_above_hull_meV_per_atom": 71, "magnetic_order": "antiferromagnetic"}, "notes_on_the_results": {"notes": ["At Sb the calculation gives a contact hyperfine field of size 47.4 T.", "By Löwdin's projections, Sb's valence shell holds 0.87 s and 1.41 p electrons. These counts move charge from anions to cations, so they compare only between sites with like neighbours, and to about 0.03 electron. In a few test crystals an s electron was worth about −19 mm/s of shift, and a p electron +1.", "The remaining notes are on the crystal's structure and ground state.", "The ground state's Fermi level lies about 0.2 eV below a gap of about 0.6 eV, with 2 holes between them for every 32 atoms."]}, "run_times": {"this_property": ["r²SCAN single point with electric field gradients, 2 runs (32 atoms, spin-polarised): 26 s (108 k-points) and 38 s (256 k-points) on 16 vCPUs (AMD EPYC).", "r²SCAN single point (32 atoms, 500 k-points, spin-polarised): 68 s on 16 vCPUs (AMD EPYC).", "Together these used 35 vCPU-minutes."]}}